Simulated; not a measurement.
{"formula": "CsSiH5", "space_group": "Imma", "property": "orbital make-up of the electronic states", "method": {"name": "r²SCAN, with Löwdin's projections of the states", "program": "our DFT code", "known_error": "In our tests on 61 crystals, our DFT code and VASP agreed within 0.05 eV on a centre and 1 point on a share nine times in ten, but another choice of orbitals often changes a share by 10 to 60% of itself, and typically moves a centre by 0.1 eV, or by 0.3 for an early metal's d and 0.7 for a metal's p."}, "notes": ["Our DFT code projects the states on free atoms' orbitals, made orthogonal by Löwdin's method, and our own script averages over energy, so counts and shares are approximate.", "A shell's centre is the mean energy of the middle 80% of its filled states, over all its element's atoms, and its marks are the means around their 10% and 90% points. Its count includes its share of the bonds, so a formally empty shell has one too.", "Energies are from the valence-band top, and states are counted down to −12 eV, or −17 for Cs 5p and Si 3p. A shell may have gaps between its marks, so its centre is a mean and needn't be a level. Weight in a distant band can pull a mark far out, and the centre too.", "The shares of the highest filled and the lowest empty state are means over any states that are degenerate with them. Those within 0.3 eV can differ, since a flatter band nearby can outweigh that state.", "The empty d shell of Cs isn't projected on, so the other atoms' shares take in part of that weight.", "These states are calculated without spin–orbit coupling, which would split Cs 5p.", "The remaining notes are on the crystal's structure and ground state.", "The gap in r²SCAN is typically 20 to 30% too narrow, by our tests."], "caution": "Some of these results are doubtful; see the notes after them.", "structure": {"cell": {"a": 5.283, "b": 10.068, "c": 7.841}, "sites": [["Cs", "4a", 0, 0, 0], ["Si", "4e", 0, 0.25, 0.4045], ["H", "4c", 0.25, 0.25, 0.25], ["H", "8h", 0, 0.0983, 0.3736], ["H", "8i", 0.2154, 0.25, 0.5375]], "relaxed_in": "r²SCAN", "starting_structure": "a calculated one from the Alexandria database"}, "values": {"filled_shells": {"Cs 5p": {"electrons_per_atom": 6.0, "centre_eV": -7.88, "lower_mark_eV": -8.4, "upper_mark_eV": -6.9}, "Si 3p": {"electrons_per_atom": 2.6, "centre_eV": -3.7, "lower_mark_eV": -5.4, "upper_mark_eV": -2.3}, "H 1s": {"electrons_per_atom": 1.2, "centre_eV": -3.12, "lower_mark_eV": -8.8, "upper_mark_eV": -0.3}}, "shares_within_0.3_eV_of_the_valence_band_top_percent": {"H 1s": 95, "the rest": 5}, "shares_within_0.3_eV_of_the_conduction_band_bottom_percent": {"H 1s": 30, "Si 3p": 29, "the rest": 41}, "shares_of_the_highest_filled_state_percent": {"H 1s": 96, "the rest": 3}, "shares_of_the_lowest_empty_state_percent": {"Si 3p": 31, "H 1s": 29, "the rest": 41}}, "ground_state": {"method": "r²SCAN", "program": "our DFT code", "energy_above_hull_meV_per_atom": 45, "magnetic_order": "none"}, "notes_on_the_results": {"notes": ["The highest energy at which Cs 5p holds most of the states is −7.16 eV, and the next band begins 2.45 eV above that.", "The rest of the states lies in shells that aren't named, such as most elements' outer s, or in no orbital, as between the atoms. At the conduction-band bottom it is so large that the named shells are a poor description. Most metals' empty p shells aren't projected on, so their neighbours' counts and shares take in part of that weight."]}, "run_times": {"this_property": ["Our DFT code, r²SCAN single point with density of states (14 atoms, 6×6×6 k-mesh, 13×13×13 k-mesh for the density of states): 27 s on 16 vCPUs (Intel Xeon)."]}}